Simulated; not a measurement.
{"material": "amorphous Hf₈₀Y₂₀ oxynitride with 47% N", "family": "amorphous high-κ oxides", "design": {"base": "Hf", "second": "Y", "second_percent": 20, "third": null, "third_percent": 0, "fourth": null, "fourth_percent": 0, "nitrogen": 47}, "nominal_atomic_percent": {"Hf": 31.52, "N": 28.48, "O": 32.12, "Y": 7.88}, "method": "One cell of this glass, which learned potentials quenched from the melt and DFT then relaxed. One cell's values scatter about the glass's. Springs kept the hot anions from pairing. So fast a quench leaves more disorder than a real glass has, and the composition may really crystallise or unmix. VASP then calculated the cells in r²SCAN+rVV10 at one k-point, without spin. A cell counts as relaxed if no force is over 0.15 eV/Å. A learned potential proposes how the ions follow a strain or a field, and directions in which it slides are pinned. That can leave one cell's modulus a fifth too high. The moduli are Voigt's averages, an upper bound. Neighbours are counted within 1.32 times the cation's usual distance to its three nearest anions, and their means are over the cations. The mean bond length averages each kind of bond's median. The formation energy is from the elements' crystals and molecules, whose runs had their own cutoff and k-meshes, with no correction. The electrons' responses are plain r²SCAN's. The spectrum is of independent electrons on a finer mesh, with the empty bands raised by HSE06's shift. Tauc's line is fitted where α is 30,000 to 200,000 per cm, and no gap is given where it ends well below the cells' lowest transitions. The index is at 633 nm, from ε∞ in a finite field, with that spectrum's dispersion.", "check_against_measurements": {"summary": "Against measurements on dense films and bulk glasses of oxides and oxynitrides, this method's mean error, and its root-mean-square error in a change, were: density 1% low and 5% (45 cases); Young's modulus 18% low and 21% (29 cases); index 1% high and 3% (34 cases); dielectric constant κ 3% low and 37% (76 cases); Tauc gap 13% low and 23% (31 cases, and 1 with no value). Over amorphous materials of all sorts, they were 1% high and 2% for 50 bond lengths, and 1% high and 13% for 53 coordination numbers. No formation energy or thermal conductivity was compared.", "properties": {"density": {"bar": "met", "least_change_taken_as_resolved": "12%"}, "Young's modulus": {"bar": "missed, with an error in a change of 21% (23% among films), against a bar of 11% and 64% for predicting no change", "least_change_taken_as_resolved": "26%"}, "refractive index": {"bar": "missed, with an error in a change of 4.1% among films, against a bar of 3.5% and 19% for predicting no change", "least_change_taken_as_resolved": "7%"}, "dielectric constant κ": {"bar": "missed, with an error in a change of 37% (45% among films), against a bar of 15% and 90% for predicting no change", "least_change_taken_as_resolved": "57%"}, "Tauc gap": {"bar": "missed, with an error in a change of 23%, against a bar of 9% and 39% for predicting no change", "least_change_taken_as_resolved": "26%"}, "mean bond length": {"bar": "missed, with an error in a change of 2.7% among films, against a bar of 2% and 22% for predicting no change", "least_change_taken_as_resolved": "4%"}, "mean coordination number": {"bar": "missed, with an error in a change of 13% (15% among films), against a bar of 10% and 69% for predicting no change", "least_change_taken_as_resolved": "17%"}}}, "atoms_in_the_cell": {"Hf": 33, "N": 30, "O": 33, "Y": 8}, "density_g_per_cm3": 9.122, "youngs_modulus_gpa": 154.511, "mean_coordination": 5.878, "mean_bond_length_angstrom": 2.176, "formation_energy_ev_per_atom": -2.789, "static_dielectric_constant": 23.438, "refractive_index": 2.42, "tauc_gap_ev": 3.382, "bulk_modulus_gpa": 142.299, "shear_modulus_gpa": 58.57, "electronic_dielectric_constant": 5.517, "hse06_gap_between_levels_at_gamma_ev": 3.666, "failures": [], "structure_from_the_learned_potential": {"cubic_cell_side_angstrom": 11.14, "positions_angstrom": {"Hf": [[10.921, 9.599, 6.085], [10.578, 5.461, 10.066], [11.123, 2.895, 1.133], [7.674, 4.327, 7.492], [4.482, 2.779, 10.499], [10.03, 8.866, 9.391], [8.375, 4.844, 1.797], [4.566, 9.068, 9.851], [3.234, 3.23, 2.987], [5.999, 8.201, 1.509], [1.824, 3.575, 9.159], [6.471, 4.264, 4.766], [7.939, 7.351, 4.668], [7.022, 10.849, 10.793], [9.062, 7.921, 1.532], [2.822, 8.598, 3.617], [10.117, 6.573, 7.036], [10.062, 11.128, 0.43], [4.86, 7.042, 5.712], [3.265, 10.226, 6.626], [1.902, 7.458, 8.482], [7.602, 3.349, 10.362], [9.77, 1.154, 8.766], [2.023, 5.336, 6.254], [6.47, 1.216, 8.125], [7.084, 9.193, 7.653], [8.468, 1.331, 5.7], [0.825, 0.541, 3.326], [4.512, 4.902, 8.231], [3.165, 6.196, 0.398], [0.687, 1.538, 6.461], [1.266, 9.009, 0.878], [9.013, 10.626, 3.101]], "N": [[2.773, 1.892, 10.128], [6.541, 4.732, 9.254], [8.883, 10.748, 9.844], [10.386, 1.212, 2.146], [8.428, 5.552, 5.899], [8.524, 7.998, 8.322], [7.732, 8.881, 3.101], [8.284, 2.518, 8.54], [10.96, 11.134, 7.481], [2.005, 10.223, 2.501], [10.342, 9.499, 1.854], [6.566, 8.303, 5.874], [10.008, 7.273, 10.851], [2.022, 7.45, 2.052], [3.593, 4.67, 10.084], [0.799, 5.601, 8.329], [3.055, 9.325, 8.382], [2.863, 3.807, 7.34], [7.055, 2.765, 6.167], [7.901, 11.135, 7.048], [3.445, 6.54, 7.321], [9.361, 4.145, 0.154], [4.974, 3.136, 4.074], [0.274, 10.039, 10.493], [6.357, 1.656, 10.403], [4.798, 7.338, 0.127], [0.184, 5.835, 5.467], [5.932, 10.454, 8.996], [0.148, 8.282, 7.799], [10.355, 11.063, 4.666]], "O": [[2.966, 6.716, 4.665], [2.954, 4.87, 1.962], [7.367, 6.496, 1.169], [8.011, 0.28, 1.392], [4.699, 8.685, 2.942], [5.726, 5.172, 6.54], [4.39, 2.389, 1.359], [6.125, 6.241, 4.167], [5.371, 9.994, 0.569], [0.353, 2.468, 8.238], [1.76, 2.063, 2.083], [4.97, 0.238, 6.304], [4.122, 8.959, 5.325], [9.209, 6.426, 3.009], [1.884, 7.361, 10.482], [10.795, 4.278, 2.58], [7.595, 8.777, 0.226], [2.498, 0.853, 7.254], [10.162, 2.542, 5.788], [9.592, 8.154, 5.587], [1.665, 9.542, 5.372], [7.972, 3.69, 3.475], [2.892, 9.918, 10.996], [4.988, 0.358, 3.014], [1.934, 1.468, 4.773], [6.827, 3.737, 1.107], [7.54, 0.635, 4.06], [9.219, 5.308, 8.559], [10.663, 1.682, 10.573], [5.76, 7.835, 8.706], [0.901, 4.283, 10.918], [5.019, 2.677, 8.191], [2.232, 4.13, 4.519]], "Y": [[1.829, 0.019, 9.346], [6.387, 1.952, 2.457], [4.033, 2.271, 6.12], [3.628, 0.218, 1.364], [1.287, 5.766, 3.259], [9.887, 4.36, 4.649], [7.3, 6.833, 9.916], [5.896, 10.144, 4.423]]}}, "structure_relaxed_by_dft": {"cubic_cell_side_angstrom": 11.118, "positions_angstrom": {"Hf": [[10.914, 9.539, 6.057], [10.561, 5.481, 10.068], [11.11, 2.892, 1.12], [7.63, 4.319, 7.492], [4.483, 2.813, 10.501], [10.029, 8.909, 9.343], [8.397, 4.825, 1.833], [4.556, 9.025, 9.825], [3.202, 3.204, 2.988], [6.003, 8.158, 1.516], [1.806, 3.572, 9.125], [6.446, 4.247, 4.761], [7.936, 7.321, 4.652], [6.995, 10.811, 10.798], [9.07, 7.915, 1.537], [2.813, 8.589, 3.59], [10.086, 6.536, 7.044], [10.028, 0.026, 0.444], [4.852, 7.026, 5.682], [3.281, 10.193, 6.594], [1.905, 7.438, 8.452], [7.606, 3.334, 10.358], [9.743, 1.157, 8.724], [2.017, 5.329, 6.192], [6.425, 1.207, 8.141], [7.06, 9.164, 7.631], [8.415, 1.338, 5.705], [0.839, 0.523, 3.295], [4.497, 4.918, 8.217], [3.179, 6.174, 0.414], [0.658, 1.464, 6.398], [1.265, 8.978, 0.825], [9.003, 10.63, 3.123]], "N": [[2.778, 1.899, 10.128], [6.511, 4.707, 9.281], [8.849, 10.755, 9.838], [10.345, 1.243, 2.166], [8.421, 5.514, 5.889], [8.526, 7.99, 8.306], [7.716, 8.874, 3.088], [8.248, 2.521, 8.528], [10.93, 11.045, 7.477], [2.015, 10.189, 2.437], [10.337, 9.509, 1.865], [6.543, 8.289, 5.842], [10.064, 7.331, 10.829], [2.017, 7.433, 2.028], [3.569, 4.671, 10.055], [0.767, 5.567, 8.31], [3.05, 9.291, 8.343], [2.859, 3.811, 7.318], [6.986, 2.744, 6.17], [7.887, 0.008, 7.071], [3.441, 6.532, 7.283], [9.351, 4.179, 0.157], [4.942, 3.128, 4.084], [0.279, 10.08, 10.464], [6.333, 1.644, 10.406], [4.832, 7.28, 0.103], [0.167, 5.856, 5.445], [5.898, 10.414, 8.999], [0.157, 8.249, 7.754], [10.358, 11.111, 4.694]], "O": [[2.964, 6.683, 4.633], [2.938, 4.852, 1.969], [7.399, 6.473, 1.171], [7.998, 0.293, 1.404], [4.696, 8.647, 2.934], [5.737, 5.173, 6.548], [4.392, 2.418, 1.378], [6.124, 6.223, 4.156], [5.364, 9.926, 0.577], [0.409, 2.353, 8.241], [1.754, 2.032, 2.052], [4.98, 0.222, 6.311], [4.114, 8.931, 5.289], [9.219, 6.431, 3.017], [1.943, 7.369, 10.448], [10.719, 4.275, 2.561], [7.6, 8.748, 0.229], [2.486, 0.831, 7.191], [10.105, 2.553, 5.901], [9.543, 8.15, 5.58], [1.669, 9.548, 5.304], [7.963, 3.659, 3.505], [2.893, 9.908, 10.927], [4.965, 0.349, 2.984], [1.942, 1.469, 4.726], [6.85, 3.716, 1.132], [7.509, 0.622, 4.069], [9.147, 5.34, 8.593], [10.584, 1.726, 10.568], [5.755, 7.788, 8.659], [0.904, 4.292, 10.902], [5.0, 2.681, 8.198], [2.154, 4.117, 4.49]], "Y": [[1.828, 0.052, 9.293], [6.382, 1.939, 2.456], [4.033, 2.26, 6.123], [3.617, 0.235, 1.307], [1.243, 5.77, 3.225], [9.891, 4.315, 4.659], [7.291, 6.807, 9.909], [5.888, 10.112, 4.396]]}}, "run_times": ["melt and quench on the learned potential PET-MAD-S 1.6 (with VASP's single points, to correct its pressure), 5 runs (99 to 104 atoms): 6,372 to 11,958 s each on 4 vCPUs (AMD EPYC).", "r²SCAN+rVV10 relaxation in VASP, 6 runs (99 to 104 atoms): 289 to 849 s each on 16 vCPUs (AMD EPYC, Intel Xeon).", "r²SCAN response to a field in VASP, 4 runs (99 to 104 atoms): 1,020 to 3,837 s each on 16 vCPUs (AMD EPYC, Intel Xeon).", "r²SCAN+rVV10 force constants in VASP, 4 runs (99 to 104 atoms): 550 to 1,781 s each on 16 vCPUs (AMD EPYC, Intel Xeon).", "r²SCAN+rVV10 elastic constants in VASP, 6 runs (99 to 104 atoms): 913 to 2,178 s each on 16 vCPUs (AMD EPYC, Intel Xeon).", "HSE06 levels in VASP, 4 runs (99 to 104 atoms): 260 to 410 s each on 16 vCPUs (AMD EPYC, Intel Xeon).", "r²SCAN optical spectrum in VASP, 4 runs (99 to 104 atoms): 723 to 1,056 s each on 16 vCPUs (AMD EPYC, Intel Xeon).", "melt and quench on the learned potential PET-MAD-S 1.6 (99 atoms): 3,695 s on 4 vCPUs (Intel Xeon)."]}